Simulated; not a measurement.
{"material": "amorphous Al₀.₉Zr₀.₁O₁.₃₃N₀.₁₅ on GaN", "family": "amorphous insulators on GaN and silicon carbide", "design": {"channel": "GaN", "host": "Al", "guest": "Zr", "share": 0.1, "nitrogen": 0.1}, "what": "one cell of amorphous Al₀.₉Zr₀.₁O₁.₃₃N₀.₁₅", "formula": "Al45Zr5N7O67", "method": "Quenched from the melt with the learned potential PET-MAD, which also gave the vibrations, and relaxed with its cell in r²SCAN (our DFT code). The gap with vibrations is from one snapshot, so its difference from the gap at rest is noisy. A gap is at Γ. It passes over one filled level for every 20 anions, and up to as many empty ones that are spread over fewer than ten atoms. Our DFT code is version 0.2.0, and VASP is version 6.6.1, in our patched build r10. PET-MAD gives forces in two ways, as the gradient of its energy and by a quicker direct prediction, which needn't agree with it. This cell was quenched with the gradient, and the glasses in the method's own check against measurements with the direct forces. The optical permittivity is from r²SCAN in VASP.", "check_against_measurements": {"summary": "Barriers for holes were compared with 18 photoemission values from three groups, mostly of simple oxides on GaN. A change of insulator within one group's values was 0.63 eV off, against 1.03 eV for predicting no change, but among the metal oxides alone it was hardly better than predicting no change. Barriers for electrons failed the same check (1.6 eV off, no better than no change), and oxynitrides, the interface's own dipole and the other properties are unchecked.", "properties": {"barrier for holes": {"bar": "missed, with an error in a change of 0.63 eV, where 0.5 was allowed and predicting no change gives 1.03", "least_change_taken_as_resolved": "0.65 eV"}}, "failed": {"barrier for electrons": "an error in a change of 1.63 eV, against a bar of 0.50 and 1.60 for predicting no change"}}, "known_limit": "Against 12 measured cases on GaN and SiC, ten of this method's conduction edges were within about 0.8 eV, as often high as low. MgO's was about 3 eV too low, and that of an oxide of Al and Ti 1.5 eV too high. So a change in the barrier for electrons between insulators was no better than predicting none.", "caveats": ["By our own rule, a cell is partly crystallised if its cations' strongest Bragg peak is over half a perfect crystal's. Glassy ones have 0.15 to 0.4 of it, and some lie between.", "The hybrid's gaps of these glasses can miss those of real films by about 2 eV either way. Silica's is 9.9 eV against a measured 8.9 (Afanas'ev and Stesmans, 2000), and MgO's barriers on GaN are 2.3 eV for holes and 0.1 for electrons, against a measured 1.2 and 2.8 (Supardan and colleagues, 2019)."], "quench_ps": 14.7, "partly_crystallised": false, "density_g_cm3": 3.335, "optical_permittivity_zz": 3.123, "gap_ev": {"r2scan": 4.213, "hse06": 5.16, "dielectric_dependent_pbe0": 6.537, "dielectric_dependent_pbe0_with_vibrations": 6.356}, "cations": {"Al": {"anions_around": 4.4, "median_bond_angstrom": 1.809}, "Zr": {"anions_around": 6.8, "median_bond_angstrom": 2.172}}, "largest_force_left_ev_angstrom": 0.017, "structure_from_learned_potential": {"lattice_angstrom": [[11.248, 0.0, 0.0], [0.0, 11.248, 0.0], [0.0, 0.0, 11.248]], "sites_fractional": [["O", 0.5466, 0.9925, 0.1487], ["Zr", 0.4838, 0.3862, 0.0252], ["N", 0.1405, 0.359, 0.5987], ["Al", 0.3085, 0.5289, 0.815], ["Al", 0.1384, 0.9121, 0.3835], ["Al", 0.8634, 0.9314, 0.3569], ["Al", 0.627, 0.0683, 0.4587], ["O", 0.5234, 0.7344, 0.2226], ["O", 0.7187, 0.5863, 0.2707], ["O", 0.9481, 0.1574, 0.3469], ["Al", 0.294, 0.4714, 0.342], ["Al", 0.4841, 0.8484, 0.1162], ["Al", 0.4816, 0.8435, 0.5813], ["Al", 0.8328, 0.6593, 0.8628], ["O", 0.7736, 0.4472, 0.4968], ["O", 0.2205, 0.7798, 0.3812], ["Al", 0.5215, 0.3449, 0.7198], ["O", 0.7835, 0.7973, 0.6004], ["Al", 0.0889, 0.4887, 0.5067], ["O", 0.9554, 0.6434, 0.1655], ["O", 0.2191, 0.4297, 0.211], ["Al", 0.5818, 0.8669, 0.8446], ["Al", 0.4451, 0.0404, 0.2681], ["Zr", 0.0528, 0.9599, 0.8644], ["Al", 0.6226, 0.1101, 0.076], ["Al", 0.2629, 0.2838, 0.7168], ["Al", 0.8279, 0.6921, 0.2321], ["Zr", 0.7526, 0.4091, 0.8508], ["O", 0.4708, 0.9694, 0.8821], ["O", 0.7515, 0.5783, 0.968], ["O", 0.3562, 0.9106, 0.6541], ["O", 0.9068, 0.0153, 0.7101], ["Al", 0.7399, 0.4414, 0.3403], ["O", 0.6816, 0.9732, 0.7654], ["O", 0.1893, 0.7373, 0.6407], ["O", 0.3359, 0.4599, 0.9623], ["O", 0.7619, 0.0575, 0.0223], ["Al", 0.6705, 0.1241, 0.7307], ["O", 0.5634, 0.9379, 0.5013], ["N", 0.497, 0.1478, 0.3791], ["N", 0.3551, 0.6803, 0.837], ["O", 0.7491, 0.04, 0.3632], ["Al", 0.4434, 0.1186, 0.8708], ["Al", 0.5613, 0.2755, 0.2873], ["Al", 0.6509, 0.6686, 0.0463], ["Al", 0.2554, 0.697, 0.5072], ["O", 0.2166, 0.2816, 0.053], ["Al", 0.691, 0.706, 0.6899], ["O", 0.2231, 0.5525, 0.4591], ["O", 0.1387, 0.9964, 0.6939], ["O", 0.5552, 0.5411, 0.0926], ["O", 0.0449, 0.3953, 0.3853], ["O", 0.58, 0.4308, 0.3155], ["O", 0.3261, 0.8429, 0.0732], ["O", 0.3292, 0.1, 0.1801], ["Al", 0.165, 0.1917, 0.9314], ["O", 0.5272, 0.1864, 0.7557], ["Al", 0.205, 0.45, 0.0532], ["Al", 0.022, 0.0857, 0.2198], ["Al", 0.0265, 0.604, 0.0375], ["O", 0.3144, 0.1805, 0.5987], ["O", 0.5626, 0.7863, 0.9881], ["O", 0.3028, 0.3176, 0.3917], ["O", 0.1673, 0.0364, 0.0016], ["O", 0.5128, 0.3303, 0.5542], ["O", 0.5532, 0.7757, 0.7041], ["Al", 0.2457, 0.9759, 0.1244], ["O", 0.6892, 0.1528, 0.5785], ["O", 0.8418, 0.7717, 0.3661], ["O", 0.0442, 0.446, 0.0526], ["O", 0.6687, 0.2052, 0.1899], ["O", 0.8441, 0.3595, 0.2537], ["O", 0.1843, 0.8295, 0.8704], ["Al", 0.9129, 0.7556, 0.5136], ["O", 0.9571, 0.1868, 0.1165], ["O", 0.4345, 0.3121, 0.186], ["O", 0.7413, 0.7839, 0.8325], ["Al", 0.8207, 0.8883, 0.7344], ["Al", 0.6751, 0.3135, 0.5416], ["O", 0.1517, 0.5453, 0.7664], ["O", 0.2985, 0.1659, 0.8335], ["Al", 0.2712, 0.7343, 0.9677], ["O", 0.8166, 0.3271, 0.9877], ["O", 0.1888, 0.0381, 0.4696], ["N", 0.7711, 0.5758, 0.7331], ["O", 0.3709, 0.4026, 0.7328], ["Zr", 0.0118, 0.3469, 0.2017], ["Al", 0.0734, 0.4103, 0.7392], ["Al", 0.2646, 0.0305, 0.6099], ["O", 0.1313, 0.967, 0.2358], ["Al", 0.3929, 0.7513, 0.3289], ["Al", 0.8291, 0.919, 0.0765], ["Al", 0.4075, 0.2409, 0.4823], ["Al", 0.0166, 0.0058, 0.5928], ["O", 0.905, 0.9645, 0.2076], ["N", 0.0084, 0.149, 0.8773], ["O", 0.7558, 0.7802, 0.1184], ["Al", 0.2794, 0.2538, 0.1991], ["Al", 0.286, 0.7999, 0.7513], ["O", 0.387, 0.9003, 0.2831], ["O", 0.9275, 0.8922, 0.9622], ["Al", 0.7971, 0.1923, 0.2984], ["O", 0.9186, 0.3853, 0.7244], ["N", 0.99, 0.9027, 0.4687], ["O", 0.1578, 0.325, 0.833], ["O", 0.1851, 0.6207, 0.0366], ["O", 0.9823, 0.6357, 0.8886], ["Al", 0.8553, 0.5011, 0.6193], ["Al", 0.9286, 0.1787, 0.7364], ["O", 0.9686, 0.8067, 0.7348], ["O", 0.5179, 0.1944, 0.992], ["O", 0.136, 0.2098, 0.2624], ["Al", 0.0596, 0.6756, 0.7268], ["O", 0.997, 0.1656, 0.5877], ["O", 0.7867, 0.1984, 0.8075], ["Al", 0.5494, 0.5736, 0.2499], ["Al", 0.873, 0.1808, 0.9749], ["Zr", 0.107, 0.237, 0.458], ["O", 0.4111, 0.7339, 0.4919], ["N", 0.9823, 0.6036, 0.5731], ["O", 0.3964, 0.5846, 0.3073], ["O", 0.6984, 0.2722, 0.3922], ["O", 0.6775, 0.3618, 0.6891], ["O", 0.5693, 0.4041, 0.8703]]}, "structure_after_r2scan": {"lattice_angstrom": [[11.387, 0.172, -0.114], [0.172, 11.014, 0.002], [-0.114, 0.002, 11.279]], "sites_fractional": [["O", 0.5422, 0.9905, 0.1506], ["Zr", 0.4853, 0.3865, 0.0263], ["N", 0.1416, 0.3544, 0.597], ["Al", 0.3068, 0.5273, 0.8173], ["Al", 0.1393, 0.9132, 0.3842], ["Al", 0.8691, 0.9342, 0.3562], ["Al", 0.6278, 0.0637, 0.4592], ["O", 0.5173, 0.742, 0.2235], ["O", 0.7169, 0.5889, 0.2659], ["O", 0.9454, 0.148, 0.3483], ["Al", 0.2939, 0.4736, 0.3373], ["Al", 0.488, 0.8469, 0.1022], ["Al", 0.4818, 0.841, 0.5825], ["Al", 0.8354, 0.653, 0.8667], ["O", 0.7695, 0.452, 0.4983], ["O", 0.219, 0.7757, 0.3815], ["Al", 0.5171, 0.3482, 0.7179], ["O", 0.7882, 0.7968, 0.6003], ["Al", 0.0928, 0.4878, 0.505], ["O", 0.9567, 0.6195, 0.1755], ["O", 0.2133, 0.4326, 0.21], ["Al", 0.5915, 0.8647, 0.8436], ["Al", 0.4433, 0.0403, 0.2698], ["Zr", 0.0521, 0.9628, 0.8643], ["Al", 0.6209, 0.1072, 0.0786], ["Al", 0.2639, 0.28, 0.7152], ["Al", 0.8321, 0.6865, 0.2349], ["Zr", 0.7449, 0.4078, 0.8492], ["O", 0.4812, 0.9673, 0.8873], ["O", 0.7547, 0.572, 0.9674], ["O", 0.3565, 0.9075, 0.6562], ["O", 0.9052, 0.0211, 0.7105], ["Al", 0.7364, 0.4424, 0.3412], ["O", 0.6843, 0.9741, 0.7644], ["O", 0.1937, 0.7348, 0.6403], ["O", 0.3341, 0.4566, 0.9637], ["O", 0.7589, 0.056, 0.023], ["Al", 0.6707, 0.1273, 0.73], ["O", 0.5631, 0.9351, 0.5044], ["N", 0.4997, 0.1483, 0.3787], ["N", 0.3569, 0.6775, 0.8422], ["O", 0.7483, 0.038, 0.364], ["Al", 0.4459, 0.1181, 0.8697], ["Al", 0.5587, 0.2784, 0.2881], ["Al", 0.66, 0.6616, 0.0508], ["Al", 0.2603, 0.694, 0.5079], ["O", 0.2185, 0.2791, 0.053], ["Al", 0.6988, 0.7055, 0.6881], ["O", 0.2258, 0.5482, 0.4596], ["O", 0.1385, 0.0007, 0.6931], ["O", 0.5579, 0.5427, 0.0922], ["O", 0.0392, 0.3996, 0.3845], ["O", 0.5781, 0.437, 0.3172], ["O", 0.3301, 0.8436, 0.0735], ["O", 0.3269, 0.1046, 0.1832], ["Al", 0.1661, 0.1908, 0.9315], ["O", 0.5273, 0.1875, 0.7567], ["Al", 0.2045, 0.4463, 0.051], ["Al", 0.0199, 0.087, 0.218], ["Al", 0.0281, 0.6049, 0.0411], ["O", 0.321, 0.1774, 0.598], ["O", 0.5729, 0.7804, 0.9857], ["O", 0.3027, 0.3144, 0.3831], ["O", 0.1668, 0.036, 0.0037], ["O", 0.507, 0.3342, 0.5515], ["O", 0.5591, 0.7716, 0.7044], ["Al", 0.2467, 0.978, 0.1303], ["O", 0.6863, 0.1528, 0.5779], ["O", 0.8477, 0.7702, 0.3658], ["O", 0.0459, 0.4434, 0.0439], ["O", 0.6651, 0.2062, 0.191], ["O", 0.8407, 0.3576, 0.2568], ["O", 0.1858, 0.83, 0.8688], ["Al", 0.9163, 0.7554, 0.514], ["O", 0.9534, 0.1901, 0.1161], ["O", 0.4321, 0.3185, 0.1864], ["O", 0.7486, 0.7831, 0.8308], ["Al", 0.8246, 0.8902, 0.7343], ["Al", 0.6683, 0.3169, 0.5399], ["O", 0.1498, 0.5451, 0.7694], ["O", 0.2997, 0.1585, 0.8318], ["Al", 0.2714, 0.7332, 0.9697], ["O", 0.8087, 0.3284, 0.9908], ["O", 0.1868, 0.0422, 0.4695], ["N", 0.7793, 0.5714, 0.7349], ["O", 0.367, 0.4016, 0.7321], ["Zr", 0.0049, 0.3579, 0.1981], ["Al", 0.0748, 0.4086, 0.7365], ["Al", 0.2626, 0.0305, 0.6111], ["O", 0.1308, 0.9677, 0.2359], ["Al", 0.3868, 0.7562, 0.3279], ["Al", 0.8328, 0.9172, 0.0754], ["Al", 0.4062, 0.2395, 0.4806], ["Al", 0.013, 0.0063, 0.5958], ["O", 0.9068, 0.9624, 0.2066], ["N", 0.0073, 0.1546, 0.8772], ["O", 0.7652, 0.7759, 0.1166], ["Al", 0.2748, 0.2591, 0.204], ["Al", 0.2878, 0.798, 0.7531], ["O", 0.3716, 0.9099, 0.2961], ["O", 0.9307, 0.8963, 0.9622], ["Al", 0.7953, 0.193, 0.2992], ["O", 0.9225, 0.3746, 0.7199], ["N", 0.9934, 0.902, 0.4697], ["O", 0.1612, 0.3231, 0.8313], ["O", 0.1838, 0.6233, 0.04], ["O", 0.9826, 0.6426, 0.8953], ["Al", 0.8593, 0.4978, 0.6179], ["Al", 0.926, 0.1905, 0.7346], ["O", 0.9753, 0.8129, 0.7314], ["O", 0.5174, 0.1948, 0.9921], ["O", 0.1275, 0.2154, 0.2605], ["Al", 0.0638, 0.6781, 0.7234], ["O", 0.9901, 0.1689, 0.5846], ["O", 0.7846, 0.2029, 0.8072], ["Al", 0.5443, 0.579, 0.2474], ["Al", 0.8718, 0.1817, 0.9745], ["Zr", 0.0987, 0.2327, 0.4551], ["O", 0.4121, 0.7311, 0.492], ["N", 0.9849, 0.6013, 0.5752], ["O", 0.3911, 0.5885, 0.3], ["O", 0.6974, 0.275, 0.3927], ["O", 0.6699, 0.3655, 0.6864], ["O", 0.5651, 0.4081, 0.8692]]}, "run_times": ["r²SCAN and HSE06 on the channel's crystal in our DFT code (4 atoms): 11 s on 16 vCPUs (Intel Xeon).", "melt and quench of the insulator on the channel with PET-MAD, 10 runs (303 atoms): 1,510 to 3,004 s each on 16 vCPUs (AMD EPYC).", "r²SCAN relaxation of the stack in our DFT code, 10 runs (393 atoms): 268 to 513 s each on 16 vCPUs (AMD EPYC, Intel Xeon).", "melt, quench and vibrations of the glass with PET-MAD, on its energy's gradient, 6 runs (124 atoms): 4,601 to 4,819 s each on 4 vCPUs (AMD EPYC).", "r²SCAN relaxation of the glass in our DFT code, 6 runs (124 atoms): 85 to 219 s each on 16 vCPUs (AMD EPYC, Intel Xeon).", "levels of the glass in our DFT code, once with HSE06 and twice with dielectric-dependent PBE0, 6 runs (124 atoms): 155 to 206 s each on 16 vCPUs (AMD EPYC)."]}